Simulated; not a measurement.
{"formula": "Ni5Pt6P", "space_group": "Immm", "property": "relaxed structure and formation energy", "method": {"name": "r²SCAN", "program": "our DFT code", "known_error": "On magnetic metals in our tests, it missed measured formation enthalpies by 0.08 eV per atom and volumes by 2% on average. Its competing phases and elements may have used any of our builds. Put on one zero, their energies agreed within 0.13 meV per atom in nine of ten, but about one magnetic run in fifty ended in another state."}, "notes": ["A learned potential took the relaxation's first steps, and DFT finished it. No distortion of lower symmetry was looked for, except any that an order of spins or orbitals brings, so the crystal may be unstable against one.", "The values with spin–orbit coupling rest on a further run, with no atom moved and the spins started along c. All the others leave it out. In our tests on six compounds, our DFT code and VASP differed by 0.01 eV per atom on average in the coupling's effect on the formation energy.", "The hull is built from a list of measured and predicted phases of these elements, in the same method. Most of those were relaxed by a learned potential and then loosely by DFT, which in a few left the potential's cell as it was.", "In our tests the cohesive energies of 22 transition metals missed by 0.4 eV per atom on average, and a compound carries its elements' errors in proportion.", "The states at the Fermi level are averaged over about 0.1 eV.", "A label such as Ni1 counts that element's sites, in the structure's order.", "The formation energy is relative to ferromagnetic fcc Ni, fcc Pt and black P (measured enthalpies usually start from red P or else from white P, which lies higher).", "Our list of phases has no other structure of this formula, so none was compared.", "r²SCAN can give a metal moments that are too large, or that the real one lacks, and can choose the wrong order."], "caution": "Some of these results are doubtful; see the notes after them.", "structure": {"cell": {"a": 3.95, "b": 6.979, "c": 11.553}, "sites": [["Ni", "2a", 0, 0, 0], ["Ni", "4i", 0, 0, 0.3092], ["Ni", "4j", 0.5, 0, 0.1532], ["Pt", "4h", 0, 0.2208, 0.5], ["Pt", "8l", 0, 0.2678, 0.164], ["P", "2d", 0.5, 0, 0.5]], "relaxed_in": "r²SCAN", "before_relaxation": {"source": "a calculated one from the Alexandria database", "space_group": "Immm", "cell": {"a": 3.984, "b": 7.006, "c": 11.632}, "sites": [["Ni", "2a", 0, 0, 0], ["Ni", "4i", 0, 0, 0.3085], ["Ni", "4j", 0.5, 0, 0.1536], ["Pt", "4h", 0, 0.22, 0.5], ["Pt", "8l", 0, 0.2683, 0.1637], ["P", "2d", 0.5, 0, 0.5]]}}, "values": {"formation_energy_eV_per_atom": -0.143, "energy_above_hull_meV_per_atom": 93, "cohesive_energy_eV_per_atom": 5.2, "band_gap_eV": 0.0, "states_at_fermi_level_per_eV_per_atom": 0.72, "unenhanced_sommerfeld_coefficient_mJ_per_K2_per_mol_of_atoms": 1.69, "density_g_per_cm3": 15.59, "volume_Å3_per_atom": 13.27, "magnetic_order": "ferromagnetic", "kind_of_order_is_decided_in_this_method": true, "net_moment_μB_per_formula_unit": 5.77, "formation_energy_with_spin_orbit_eV_per_atom": -0.128, "band_gap_with_spin_orbit_eV": 0.0, "states_at_fermi_level_with_spin_orbit_per_eV_per_atom": 0.76, "dimensions_of_bonding": 3, "is_polar": false, "nearest_neighbours_Å": {"Pt–P": 2.49, "Ni–Pt": 2.51, "Ni–Ni": 2.65}, "neighbours": {"Ni1": "4 Ni at 2.65 Å and 8 Pt (4 at 2.66 and 4 at 2.77 Å) [cuboctahedron]", "Ni2": "8 Pt (2 at 2.51, 4 at 2.57 and 2 at 2.69 Å), 2 Ni at 2.67 Å and 2 P at 2.96 Å", "Ni3": "8 Pt (2 at 2.63, 2 at 2.66 and 4 at 2.72 Å) and 4 Ni (2 at 2.65 and 2 at 2.67 Å) [cuboctahedron]", "Pt1": "2 P at 2.51 Å, 6 Ni (2 at 2.63, 2 at 2.69 and 2 at 2.77 Å) and 4 Pt at 2.74 Å", "Pt2": "1 P at 2.49 Å, 7 Ni at 2.51 to 2.72 Å and 4 Pt (2 at 2.74 and 2 at 2.81 Å)", "P": "8 Pt (4 at 2.49 and 4 at 2.51 Å) and 4 Ni at 2.96 Å [distorted PPt₈Ni₄ cuboctahedron]"}, "lowest_mixture_of_other_formulas": [{"formula": "NiPt2", "space_group": "I4/mmm", "share_of_atoms": 0.5, "formation_energy_eV_per_atom": -0.125, "structure_is_from": "Alexandria"}, {"formula": "Ni2PtP", "space_group": "Cmcm", "share_of_atoms": 0.333, "formation_energy_eV_per_atom": -0.454, "structure_is_by_analogy": true}, {"formula": "NiPt", "space_group": "P4/mmm", "share_of_atoms": 0.167, "formation_energy_eV_per_atom": -0.132, "structure_is_from": "the Materials Project"}], "energy_above_that_mixture_meV_per_atom": 93}, "notes_on_the_results": {"notes": ["A distortion to a lower symmetry shifts atoms by up to 0.02 Å, which is averaged out in the structure that is given."]}, "run_times": {"relaxation_and_ground_state": ["The learned potential PET-OMat, first guess at the structure, which DFT may not use (12 atoms): 8 s on 4 vCPUs (AMD EPYC).", "Our DFT code, r²SCAN single point, 2 runs (12 atoms): 17 s (72 k-points, spin-polarised) and 18 s (300 k-points, light settings) on 4 vCPUs (Intel Xeon).", "Our DFT code, r²SCAN single point, 32 runs (spin-polarised): from 6 s (12 atoms, 288 k-points, light settings) to 3.5 min (24 atoms, 180 k-points, light settings) on 16 vCPUs, summing to 28 min.", "Our DFT code, r²SCAN relaxation, 6 runs (spin-polarised): from 19 s (12 atoms, 640 k-points, 4 steps) to 4.4 min (24 atoms, 320 k-points, 7 steps) on 16 vCPUs, summing to 12 min.", "Our DFT code, r²SCAN single point (24 atoms, 150 k-points, spin-polarised, light settings): 2.2 min on 16 vCPUs (Intel Xeon).", "Our DFT code, r²SCAN single point with band energies (12 atoms, 540 k-points, bands at 372 k-points, spin-polarised): 34 s on 16 vCPUs (AMD EPYC).", "Our DFT code, r²SCAN single point with density of states (12 atoms, 135 k-points, 1,080-point k-mesh for the density of states, spin-polarised): 82 s on 16 vCPUs (Intel Xeon).", "Our DFT code, r²SCAN+SOC single point with density of states (12 atoms, 135 k-points, 1,080-point k-mesh for the density of states): 58 s on 16 vCPUs (AMD EPYC).", "Together these used 12 vCPU-hours."]}}